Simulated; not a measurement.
{"formula": "Ti8MnGe2", "space_group": "Immm", "property": "altermagnetism and spin splitting", "method": {"name": "r²SCAN", "program": "dft", "known_error": "Its classing of a given order agreed with a second analysis for all 137 antiferromagnets in our tests, so it is as sure as the calculated order and structure."}, "notes": ["The remaining notes are on the crystal's structure and ground state.", "r²SCAN can give a metal moments that are too large, or that the real one lacks, and can choose the wrong order."], "structure": {"cell": {"a": 4.528, "b": 5.984, "c": 12.926}, "sites": [["Ti", "4g", 0, 0.2595, 0], ["Ti", "4i", 0, 0, 0.1768], ["Ti", "8l", 0, 0.2361, 0.3669], ["Mn", "2b", 0, 0.5, 0.5], ["Ge", "4j", 0.5, 0, 0.3137]], "relaxed_in": "r²SCAN", "starting_structure": "a calculated one from the Alexandria database"}, "values": {"is_altermagnet": false, "largest_spin_moment_within_a_sphere_μB": 0.87}, "ground_state": {"method": "r²SCAN", "program": "dft", "energy_above_hull_meV_per_atom": 80, "magnetic_order": "antiferromagnetic"}, "notes_on_the_results": {"notes": ["In the calculated order, spins are opposed in all of the Mn–Ti2 pairs at 3.22 Å and in all of the Ti2–Ti2 pairs at 4.20 Å. An element's sites are numbered as they come in the structure. The real crystal's pattern can be another.", "It isn't an altermagnet, since a translation takes one spin's atoms to the other's, which makes the two spins' bands the same at every k-point. None of the orders that were searched is one."]}}